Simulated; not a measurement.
{"formula": "YRhTe", "space_group": "F-43m", "property": "relaxed structure and formation energy", "method": {"name": "r²SCAN", "program": "our DFT code", "known_error": "On compounds other than oxides and halides in our tests, it missed measured formation enthalpies by 0.06 eV per atom and volumes by 1.6% on average. Its competing phases and elements may have used any of our builds. Put on one zero, their energies agreed within 0.13 meV per atom in nine of ten, but about one magnetic run in fifty ended in another state."}, "notes": ["A learned potential took the relaxation's first steps, and DFT finished it. No distortion of lower symmetry was looked for, except any that an order of spins or orbitals brings, so the crystal may be unstable against one.", "The values with spin–orbit coupling rest on a further run, with no atom moved. All the others leave it out. In our tests on six compounds, our DFT code and VASP differed by 0.01 eV per atom on average in the coupling's effect on the formation energy.", "The hull is built from a list of measured and predicted phases of these elements, in the same method. Most of those were relaxed by a learned potential and then loosely by DFT, which in a few left the potential's cell as it was.", "In our tests the cohesive energies of 22 transition metals missed by 0.4 eV per atom on average, and a compound carries its elements' errors in proportion.", "The formation energy is relative to hcp Y (ferromagnetic in r²SCAN, unlike the real metal; the moments lower that metal by about 40 meV per Y atom), fcc Rh and trigonal Te.", "Our list of phases has no other structure of this formula, so none was compared."], "caution": "Some of these results are doubtful; see the notes after them.", "values": {"formation_energy_eV_per_atom": -1.245, "energy_above_hull_meV_per_atom": 0, "cohesive_energy_eV_per_atom": 5.19, "band_gap_eV": 0.61, "gap_is_direct": true, "least_direct_gap_eV": 0.61, "density_g_per_cm3": 7.72, "volume_Å3_per_atom": 22.9, "magnetic_order": "none", "formation_energy_with_spin_orbit_eV_per_atom": -1.235, "band_gap_with_spin_orbit_eV": 0.54, "least_direct_gap_with_spin_orbit_eV": 0.54, "dimensions_of_bonding": 3, "is_polar": false, "nearest_neighbours_Å": {"Rh–Te": 2.82, "Y–Rh": 2.82}, "neighbours": {"Y": "4 Rh at 2.82 Å and 6 Te at 3.25 Å", "Rh": "4 Te at 2.82 Å and 4 Y at 2.82 Å [RhTe₄ tetrahedron]", "Te": "4 Rh at 2.82 Å and 6 Y at 3.25 Å"}, "lowest_mixture_of_other_formulas": [{"formula": "Y2Te3", "space_group": "Fddd", "share_of_atoms": 0.556, "formation_energy_eV_per_atom": -1.698, "structure_is_from": "the Materials Project"}, {"formula": "YRh3", "space_group": "P6_3/mmc", "share_of_atoms": 0.444, "formation_energy_eV_per_atom": -0.598, "structure_is_from": "the Materials Project"}], "energy_above_that_mixture_meV_per_atom": -36}, "structure": {"cell": {"a": 6.501}, "sites": [["Y", "4a", 0, 0, 0], ["Rh", "4c", 0.25, 0.25, 0.25], ["Te", "4b", 0.5, 0.5, 0.5]], "relaxed_in": "r²SCAN", "before_relaxation": {"source": "a calculated one from the Alexandria database", "space_group": "F-43m", "cell": {"a": 6.539}, "sites": [["Y", "4a", 0, 0, 0], ["Rh", "4c", 0.25, 0.25, 0.25], ["Te", "4b", 0.5, 0.5, 0.5]]}}, "notes_on_the_results": {"notes": ["With a gap as narrow as this crystal's, r²SCAN can put the wrong valley lowest, as it does in Ge.", "Through its 6 Te, Y shares faces with 4 Rh, edges with 12 Y, and corners with 6 Y (Y–Te–Y 180°) and 12 Rh. Through its 4 Te, Rh shares faces with 4 Y, and corners with 12 Y and 12 Rh (Rh–Te–Rh 109°).", "The relaxed crystal is itself among the listed phases, one built by analogy with a form of ScRhTe.", "No moments survive from a start with parallel spins.", "The band gap is direct, at Γ.", "Without spin–orbit coupling, a narrow gap in r²SCAN of a compound of Sb, Te, Hg or Tl can be too wide as well as too narrow."]}, "run_times": {"relaxation_and_ground_state": ["The learned potential PET-MAD, first guess at the structure, which DFT may not use (3 atoms): 12 s on 4 vCPUs (AMD EPYC).", "Our DFT code, r²SCAN single point, 3 runs (3 atoms): from 4 s (8×8×8 k-mesh) to 5 s (6×6×6 k-mesh) on 4 vCPUs (AMD EPYC), summing to 14 s.", "Our DFT code, r²SCAN relaxation (3 atoms, 7×7×7 k-mesh, 4 steps): 5 s on 4 vCPUs (AMD EPYC).", "Our DFT code, r²SCAN single point with band energies, 2 runs (3 atoms, 7×7×7 k-mesh): 5 s (bands at 2 k-points) and 8 s (bands at 72 k-points) on 4 vCPUs (AMD EPYC).", "Our DFT code, r²SCAN+SOC single point with band energies (3 atoms, 6×6×6 k-mesh, bands at 9 k-points): 7 s on 4 vCPUs (AMD EPYC).", "Together these used 3.4 vCPU-minutes."]}}